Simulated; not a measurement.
{"material": "amorphous SiO₂/largely crystalline HfO₂ with an oxide layer of 75% Zr and 25% Sr", "family": "dipole layers between amorphous silica and largely crystalline hafnia", "design": {"dopant": "Sr", "codopant": "Zr", "share": 75}, "added_cations_1e14_per_cm2": {"Sr": 1.81, "Zr": 5.44}, "method": "Learned potentials made this structure. NEP89 quenched the two films, and PET-MAD relaxed them, and then, with every mass set to 25 u, melted the middle of the stack at 5000 K, held it at 3200 K for 4.5 ps, cooled it to 1400 K in 9 ps and then to 100 K, and relaxed it. r²SCAN at 500 eV (PAW, Γ point, dipole correction) then relaxed it for up to 12 steps, towards 0.12 eV/Å. Atoms tagged 0 stayed where the potentials put them, and those tagged 2 moved as one body. The undoped stacks' and crystalline oxides' values were calculated beforehand in the DFT code, with the same PAW files. A threshold shift is the vacuum step of a blank, which is the same stack with a layer of HfO₂, less this stack's.", "check_against_measurements": "This method missed its check: for six elements, differences between mean shifts were 0.32 V off, where 0.25 was allowed and predicting no change gives 0.44. That supports a large change's direction, and not its size. The other quantities are unchecked. Measured with Sr alone, in other stacks: the most negative of five caps of unknown dose (Kirsch et al., Applied Physics Letters, 2008), whose shifts were 0.25 to 0.6 V in size (Sivasubramani et al., VLSI Symposium 2007). No measured shift was compared for Zr.", "limits": "There is no silicon channel, gate metal or fixed charge, and the layer was put at the interface by hand. The potentials have no explicit long-range electrostatics. PET-MAD's energies favour large dipoles more than r²SCAN's do, so it probably exaggerates differences between layers. The slab's free faces can set its gap. The melt's height is fixed by an assumed volume for each oxide, which the added thickness mostly repeats.", "note": "This is one small glass. Its step scatters from glass to glass by 0.6 to 1.2 V, depending on the layer, so only the mean of many is a prediction. A state's shares are as the DFT code divides it among the atoms, and another division would give other shares.", "zero_of_the_shifts": "The blank only adds HfO₂ to HfO₂, which should shift nothing, yet its vacuum step lies 0.26 ± 0.05 V from that of the stack with no layer, for an unknown cause. So the zero of these shifts is unsure by about that much, and those from the blank were mostly more negative than the measured ones.", "threshold_shift_of_all_cells_V": {"mean": -0.429, "standard_error": 0.064, "cells": 127, "mean_from_the_stack_with_no_layer": -0.161}, "r2SCAN": {"vacuum_step_hafnia_less_silica_eV": -1.526, "slab_gap_eV": 3.465, "highest_filled_state_shares": {"O": 0.93, "Si": 0.05, "Hf": 0.0, "Sr": 0.01, "Zr": 0.0}, "lowest_empty_state_shares": {"O": 0.35, "Si": 0.01, "Hf": 0.17, "Sr": 0.0, "Zr": 0.46}, "threshold_shift_V": -0.17, "largest_force_left_eV_per_angstrom": 0.082, "dopants": {"Sr": {"effective_coordination_number": 4.51, "oxygen_bond_angstrom": 2.462, "share_of_its_oxygens_on_Si": 0.82, "share_of_its_oxygens_on_Hf": 0.18}, "Zr": {"effective_coordination_number": 5.44, "oxygen_bond_angstrom": 2.096, "share_of_its_oxygens_on_Si": 0.36, "share_of_its_oxygens_on_Hf": 0.71}}, "Si_O_Si_bridges": 40, "oxygens_on_one_Si": 16, "O_O_bonds": 0}, "structure_from_the_learned_potentials": {"cell_angstrom": [10.5, 10.5, 29.0], "elements": "O O O O O Si Si O O O O O O O Si O O Si O O O Si Si Si Si O O Si O O O Si O Si O O O O O O O Si O O O Si O Si O O Si Si O O Si O Si O O Si Si O O O Si O Si O O Si O Si O O O O Hf Hf O Hf Hf O O O O O O O O Hf O O Hf Hf O Hf O Hf Hf O O O Hf O Hf Hf O Hf O Hf O O O O Hf O Hf Hf O Hf O Hf O Hf O O O O O O O O O O O O O O O Hf Hf Hf O O O Sr O O O Sr Zr O O Zr Zr Zr O Zr Zr O O O O O O O", "tags": "0001000011000001111000010111010011111001001001101011111011010011100111102112122122111112222121222111112112221121221212221112111222121122212121121111111111111111111111", "positions_angstrom": [[8.595, 2.858, 5.122], [7.49, 2.323, 7.432], [4.572, 2.184, 7.716], [2.167, 3.35, 13.506], [8.938, 7.068, 8.373], [7.246, 3.088, 6.023], [4.482, 1.883, 6.127], [7.182, 4.684, 6.305], [6.965, 3.514, 11.593], [3.027, 1.198, 9.371], [0.291, 10.341, 7.786], [3.583, 8.041, 5.67], [9.866, 8.601, 6.08], [5.073, 6.066, 6.234], [10.054, 2.414, 5.724], [9.551, 4.03, 11.883], [4.0, 1.725, 14.509], [4.016, 2.503, 9.173], [4.49, 2.985, 12.292], [5.875, 2.416, 5.443], [7.478, 7.368, 6.272], [3.532, 6.531, 6.274], [8.811, 2.454, 8.354], [4.684, 8.505, 11.404], [6.568, 6.095, 6.808], [8.659, 3.667, 9.382], [1.974, 9.725, 10.482], [9.883, 1.204, 16.278], [2.935, 6.519, 7.794], [3.413, 3.99, 9.56], [10.207, 0.818, 5.386], [3.209, 9.513, 6.257], [9.029, 2.278, 15.464], [8.797, 8.743, 11.282], [10.419, 8.196, 15.218], [2.605, 1.056, 12.333], [9.025, 1.155, 9.272], [2.65, 5.409, 5.46], [6.499, 6.269, 8.429], [5.37, 2.19, 10.025], [4.184, 0.282, 5.882], [2.167, 3.931, 6.001], [1.283, 5.698, 9.761], [8.343, 9.506, 7.899], [10.048, 2.59, 7.334], [7.701, 6.77, 9.437], [5.938, 8.892, 12.384], [9.527, 10.202, 8.796], [7.812, 5.678, 10.632], [0.786, 3.398, 5.298], [3.31, 2.26, 13.189], [2.258, 9.97, 12.082], [9.783, 9.432, 10.189], [4.522, 9.504, 10.093], [6.902, 6.25, 15.886], [2.064, 4.099, 7.635], [3.163, 10.053, 9.362], [3.48, 8.982, 12.432], [1.741, 9.798, 5.662], [8.354, 4.155, 10.903], [8.673, 8.107, 7.104], [3.147, 9.31, 7.86], [9.624, 7.612, 12.097], [4.734, 6.964, 11.128], [6.764, 10.145, 12.949], [3.262, 2.797, 5.596], [2.335, 5.307, 8.706], [7.586, 8.113, 10.363], [6.279, 1.032, 12.265], [5.813, 2.37, 11.539], [6.272, 0.221, 17.54], [0.245, 10.005, 6.196], [4.098, 2.73, 23.812], [5.361, 9.934, 20.143], [5.676, 2.699, 20.234], [1.656, 2.73, 23.872], [6.454, 1.012, 19.412], [2.806, 4.479, 23.447], [9.306, 7.979, 21.858], [2.606, 5.455, 18.167], [0.217, 6.228, 22.348], [9.346, 9.734, 23.808], [8.011, 5.47, 19.635], [2.418, 7.616, 14.814], [1.915, 5.982, 12.767], [2.868, 7.225, 19.246], [0.925, 6.505, 17.562], [9.346, 2.733, 23.81], [6.904, 2.731, 23.865], [2.804, 0.979, 23.446], [6.585, 0.982, 22.047], [9.358, 4.727, 17.458], [8.052, 4.481, 23.439], [6.14, 4.448, 19.373], [1.656, 9.727, 23.871], [0.219, 2.731, 22.342], [9.308, 0.987, 21.854], [7.908, 3.544, 16.487], [10.224, 0.925, 19.624], [6.288, 5.173, 16.99], [0.006, 6.364, 20.138], [4.93, 8.174, 17.562], [2.805, 7.978, 23.448], [7.288, 2.974, 18.363], [4.854, 8.042, 19.526], [5.467, 6.231, 22.338], [6.581, 4.482, 22.048], [8.052, 7.98, 23.44], [5.485, 6.254, 20.178], [4.553, 3.86, 16.355], [4.058, 0.982, 21.86], [9.123, 10.303, 16.464], [6.905, 6.232, 23.863], [4.098, 9.734, 23.817], [8.505, 7.347, 20.02], [4.056, 7.985, 21.861], [1.022, 8.127, 18.935], [8.055, 0.982, 23.438], [1.334, 0.98, 22.056], [0.22, 9.729, 22.341], [10.126, 1.88, 17.753], [9.954, 4.522, 19.399], [1.514, 9.197, 17.407], [5.468, 2.731, 22.339], [3.55, 6.047, 16.487], [1.37, 3.991, 18.758], [10.141, 2.773, 20.291], [1.332, 4.482, 22.061], [1.658, 6.228, 23.878], [4.101, 6.231, 23.814], [6.987, 8.227, 19.155], [6.906, 9.732, 23.866], [4.337, 4.373, 18.418], [0.257, 9.544, 20.208], [9.303, 4.487, 21.855], [4.054, 4.485, 21.858], [9.346, 6.23, 23.819], [1.664, 1.128, 19.122], [1.333, 7.975, 22.059], [1.549, 9.449, 15.447], [5.467, 9.732, 22.342], [4.219, 7.799, 15.762], [6.153, 2.686, 15.848], [6.583, 7.982, 22.049], [0.969, 0.979, 15.836], [1.256, 3.962, 11.29], [5.835, 6.947, 14.898], [2.394, 3.935, 16.396], [1.149, 9.49, 13.198], [5.757, 5.564, 12.583], [1.918, 2.185, 17.551], [3.646, 9.776, 15.625], [8.279, 0.205, 19.207], [0.613, 7.344, 13.348], [5.151, 0.759, 15.782], [2.382, 5.124, 14.545], [9.444, 8.062, 18.38], [9.845, 6.49, 16.285], [7.801, 9.283, 17.537], [6.486, 10.296, 14.558], [8.27, 9.824, 12.4], [0.326, 5.702, 14.787], [3.908, 1.928, 17.15], [8.027, 5.284, 15.209], [7.828, 7.45, 16.482], [4.359, 4.663, 14.522]]}, "structure_after_r2SCAN": {"cell_angstrom": [10.5, 10.5, 29.0], "elements": "O O O O O Si Si O O O O O O O Si O O Si O O O Si Si Si Si O O Si O O O Si O Si O O O O O O O Si O O O Si O Si O O Si Si O O Si O Si O O Si Si O O O Si O Si O O Si O Si O O O O Hf Hf O Hf Hf O O O O O O O O Hf O O Hf Hf O Hf O Hf Hf O O O Hf O Hf Hf O Hf O Hf O O O O Hf O Hf Hf O Hf O Hf O Hf O O O O O O O O O O O O O O O Hf Hf Hf O O O Sr O O O Sr Zr O O Zr Zr Zr O Zr Zr O O O O O O O", "tags": "0001000011000001111000010111010011111001001001101011111011010011100111102112122122111112222121222111112112221121221212221112111222121122212121121111111111111111111111", "positions_angstrom": [[8.595, 2.858, 5.122], [7.49, 2.323, 7.432], [4.572, 2.184, 7.716], [2.204, 3.331, 13.455], [8.938, 7.068, 8.373], [7.246, 3.088, 6.023], [4.482, 1.883, 6.127], [7.182, 4.684, 6.305], [6.985, 3.464, 11.566], [3.009, 1.216, 9.363], [0.291, 10.341, 7.786], [3.583, 8.041, 5.67], [9.866, 8.601, 6.08], [5.073, 6.066, 6.234], [10.054, 2.414, 5.724], [9.547, 4.045, 11.9], [4.035, 1.731, 14.509], [4.021, 2.506, 9.17], [4.523, 2.919, 12.26], [5.875, 2.416, 5.443], [7.478, 7.368, 6.272], [3.532, 6.531, 6.274], [8.811, 2.454, 8.354], [4.707, 8.519, 11.329], [6.568, 6.095, 6.808], [8.691, 3.666, 9.385], [1.999, 9.708, 10.452], [10.017, 1.133, 16.178], [2.935, 6.519, 7.794], [3.434, 3.999, 9.559], [10.207, 0.818, 5.386], [3.209, 9.513, 6.257], [9.161, 2.194, 15.348], [8.844, 8.701, 11.254], [10.528, 8.118, 15.148], [2.626, 1.019, 12.335], [9.015, 1.15, 9.272], [2.65, 5.409, 5.46], [6.499, 6.269, 8.429], [5.378, 2.151, 10.005], [4.184, 0.282, 5.882], [2.167, 3.931, 6.001], [1.262, 5.679, 9.746], [8.343, 9.506, 7.899], [10.048, 2.59, 7.334], [7.705, 6.757, 9.43], [5.97, 8.85, 12.318], [9.527, 10.202, 8.796], [7.786, 5.655, 10.62], [0.786, 3.398, 5.298], [3.338, 2.23, 13.172], [2.289, 9.943, 12.045], [9.814, 9.423, 10.174], [4.554, 9.569, 10.063], [7.023, 6.185, 15.73], [2.064, 4.099, 7.635], [3.175, 10.072, 9.339], [3.529, 8.98, 12.391], [1.741, 9.798, 5.662], [8.363, 4.146, 10.905], [8.673, 8.107, 7.104], [3.147, 9.31, 7.86], [9.672, 7.549, 12.032], [4.7, 6.992, 10.994], [6.813, 10.081, 12.904], [3.262, 2.797, 5.596], [2.335, 5.307, 8.706], [7.609, 8.098, 10.355], [6.329, 0.981, 12.242], [5.846, 2.311, 11.511], [6.389, 0.135, 17.427], [0.245, 10.005, 6.196], [4.261, 2.64, 23.691], [5.512, 9.839, 20.026], [5.83, 2.618, 20.12], [1.82, 2.639, 23.751], [6.57, 0.931, 19.283], [2.969, 4.389, 23.326], [9.469, 7.888, 21.737], [2.756, 5.38, 18.052], [0.381, 6.138, 22.227], [9.51, 9.644, 23.687], [8.159, 5.383, 19.504], [2.524, 7.534, 14.728], [1.997, 5.937, 12.686], [3.023, 7.155, 19.122], [1.052, 6.4, 17.477], [9.509, 2.643, 23.69], [7.068, 2.641, 23.744], [2.968, 0.888, 23.325], [6.749, 0.891, 21.926], [9.489, 4.626, 17.337], [8.215, 4.39, 23.318], [6.278, 4.359, 19.253], [1.82, 9.637, 23.75], [0.382, 2.64, 22.221], [9.472, 0.897, 21.733], [8.031, 3.476, 16.332], [10.348, 0.834, 19.508], [6.4, 5.106, 16.822], [0.148, 6.268, 20.025], [5.094, 8.114, 17.419], [2.968, 7.887, 23.327], [7.412, 2.916, 18.218], [5.014, 7.959, 19.394], [5.631, 6.141, 22.217], [6.745, 4.391, 21.927], [8.216, 7.89, 23.319], [5.648, 6.177, 20.054], [4.677, 3.788, 16.214], [4.221, 0.891, 21.739], [9.264, 10.226, 16.374], [7.069, 6.141, 23.743], [4.262, 9.643, 23.697], [8.642, 7.251, 19.901], [4.22, 7.895, 21.74], [1.161, 8.027, 18.839], [8.218, 0.891, 23.317], [1.497, 0.89, 21.935], [0.384, 9.638, 22.22], [10.257, 1.81, 17.653], [10.1, 4.423, 19.271], [1.614, 9.113, 17.322], [5.631, 2.64, 22.218], [3.682, 6.008, 16.387], [1.518, 3.903, 18.656], [10.295, 2.681, 20.172], [1.495, 4.391, 21.94], [1.822, 6.138, 23.758], [4.264, 6.141, 23.694], [7.134, 8.144, 19.036], [7.07, 9.641, 23.745], [4.49, 4.304, 18.294], [0.38, 9.446, 20.092], [9.466, 4.396, 21.734], [4.218, 4.394, 21.737], [9.51, 6.14, 23.698], [1.786, 1.018, 19.014], [1.497, 7.885, 21.938], [1.645, 9.378, 15.369], [5.63, 9.641, 22.221], [4.35, 7.738, 15.632], [6.27, 2.599, 15.72], [6.747, 7.892, 21.928], [1.099, 0.91, 15.737], [1.24, 3.92, 11.254], [5.956, 6.88, 14.742], [2.539, 3.878, 16.313], [1.187, 9.425, 13.143], [5.694, 5.528, 12.406], [2.056, 2.115, 17.479], [3.734, 9.705, 15.54], [8.392, 0.13, 19.094], [0.681, 7.284, 13.268], [5.222, 0.691, 15.723], [2.457, 5.105, 14.48], [9.572, 7.947, 18.252], [9.95, 6.42, 16.218], [7.915, 9.202, 17.409], [6.548, 10.192, 14.513], [8.321, 9.767, 12.384], [0.413, 5.636, 14.703], [4.05, 1.852, 17.111], [8.164, 5.217, 15.088], [7.938, 7.376, 16.36], [4.438, 4.623, 14.41]]}, "run_times": ["melt and quench of 2 cells with the learned potential PET-MAD, 64 runs (166 atoms): 2,000 to 5,212 s each on 4 vCPUs (AMD EPYC, Intel Xeon).", "r²SCAN relaxation, 128 runs (166 atoms): 101 to 847 s each on 16 vCPUs (AMD EPYC, Intel Xeon).", "HSE06 single point, 4 runs (166 atoms): 490 to 643 s each on 16 vCPUs (AMD EPYC)."]}